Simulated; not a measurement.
{"formula": "Ba6Sr3Pt", "space_group": "Cmcm", "property": "Bader charges", "method": {"name": "r²SCAN, with Bader's analysis of the density", "program": "our DFT code", "known_error": "In our tests on over 100 crystals, our DFT code's and VASP's mean charges of an element differed by 0.01 e in the median, and by about 0.3 e at most, in perchlorates, where our DFT code's match a calculation with all the electrons."}, "notes": ["Sites are numbered by element in the order of the structure's list, and are given only where an element's atoms differ by 0.05 e or more.", "A range is over the atoms of one site, which the magnetic order or its distortion makes unlike.", "A Bader charge is not an oxidation state: in a salt it's usually smaller, and in an alloy it also counts how the atoms share the space.", "Our own script averages the atoms' charges, and gives any maximum of the density on a bond between two like atoms of a non-metal or metalloid to those atoms.", "Electrons between the atoms, as in an electride, count as an atom's unless the density has a maximum there.", "The values leave out spin–orbit coupling.", "The remaining notes are on the crystal's structure and ground state.", "r²SCAN can give a metal moments that are too large, or that the real one lacks, and can choose the wrong order."], "caution": "The crystal's structure or ground state is in some doubt; see the notes after the results.", "structure": {"cell": {"a": 19.265, "b": 18.866, "c": 6.389}, "sites": [["Ba", "4c", 0, 0.0866, 0.25], ["Ba", "4c", 0, 0.751, 0.25], ["Ba", "8g", 0.1604, 0.2512, 0.25], ["Ba", "8g", 0.169, 0.579, 0.25], ["Sr", "4c", 0, 0.4124, 0.25], ["Sr", "8g", 0.1696, 0.9206, 0.25], ["Pt", "4c", 0, 0.2517, 0.25]], "relaxed_in": "r²SCAN", "starting_structure": "a calculated one from the Alexandria database"}, "values": {"mean_charges_e": {"Ba": 0.5, "Sr": -0.26, "Pt": -2.16}, "charges_of_unlike_sites_e": {"Ba1": 0.65, "Ba2": 0.78, "Ba3": 0.6, "Ba4": 0.17, "Sr1": 0.16, "Sr2": {"from": -0.51, "to": -0.44}}, "mean_basin_volumes_Å3": {"Ba": 53.7, "Sr": 69.1, "Pt": 50.3}, "electrons_outside_the_atoms_per_formula_unit": 0.03}, "ground_state": {"method": "r²SCAN", "program": "our DFT code", "energy_above_hull_meV_per_atom": 16, "magnetic_order": "ferrimagnetic", "kind_of_order_is_decided_in_this_method": false}, "notes_on_the_results": {"notes": ["The density has maxima away from the nuclei, whose 0.03 electrons per formula unit belong to no atom.", "The remaining notes are on the crystal's structure and ground state.", "The magnetic order is undecided, since a rougher run with opposed spins, which are slight within the atomic spheres, ended near or below parallel spins and wasn't followed up.", "In its magnetic order, a distortion shifts atoms by up to 0.03 Å, which is averaged out in the structure that is given."]}, "run_times": {"this_property": ["Our DFT code, r²SCAN single point with Bader charges, 2 runs (40 atoms, 48 k-points, spin-polarised): 12 to 95 min each on 32 vCPUs.", "Our DFT code, r²SCAN single point with Bader charges, with its SCF unconverged (40 atoms, 48 k-points, spin-polarised): 48 min on 16 vCPUs (Intel Xeon).", "Together these used 70 vCPU-hours."]}}